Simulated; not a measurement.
{"formula": "Na2Ca2OsO6", "space_group": "C2/m", "property": "relaxed structure and formation energy", "method": {"name": "r²SCAN", "program": "dft", "known_error": "On oxides and halides in our tests, it missed measured formation enthalpies by 0.07 eV per atom and volumes by 1% on average. Its competing phases and elements may have used any of our builds. Put on one zero, their energies agreed within 0.13 meV per atom in nine of ten, but about one magnetic run in fifty ended in another state."}, "notes": ["A learned potential took the relaxation's first steps, and DFT finished it. No distortion of lower symmetry was looked for, except any that an order of spins or orbitals brings, so the crystal may be unstable against one.", "The values with spin–orbit coupling rest on a further run, with no atom moved and the spins started along c. All the others leave it out.", "The hull is built from a list of measured and predicted phases of these elements, in the same method. Most of those were relaxed by a learned potential and then loosely by DFT, which in a few left the potential's cell as it was.", "In our tests the cohesive energies of 22 transition metals missed by 0.4 eV per atom on average, and a compound carries its elements' errors in proportion.", "A label such as O1 counts that element's sites, in the structure's order.", "The formation energy is relative to bcc Na, fcc Ca, hcp Os and O₂ molecules.", "Our list of phases has no other structure of this formula, so none was compared.", "Its gap is called direct or indirect in the zone of the magnetic cell, which is twice as large as the crystal's primitive cell and folds its bands.", "The magnetic orders were compared without spin–orbit coupling, which is strong on Os, and can change which is lowest.", "r²SCAN can choose the wrong magnetic order, or give one to a crystal that really has none."], "caution": "Some of these results are doubtful; see the notes after them.", "structure": {"cell": {"a": 5.793, "b": 9.636, "c": 5.805, "beta": 107.91}, "sites": [["Na", "4g", 0, 0.1546, 0], ["Ca", "4h", 0, 0.3384, 0.5], ["Os", "2c", 0, 0, 0.5], ["O", "4i", 0.2193, 0, 0.2978], ["O", "8j", 0.1959, 0.144, 0.6959]], "relaxed_in": "r²SCAN", "before_relaxation": {"source": "a calculated one from the Alexandria database", "space_group": "C2/m", "cell": {"a": 5.836, "b": 9.76, "c": 5.883, "beta": 107.18}, "sites": [["Na", "4g", 0, 0.1538, 0], ["Ca", "4h", 0, 0.3379, 0.5], ["Os", "2c", 0, 0, 0.5], ["O", "4i", 0.2204, 0, 0.2993], ["O", "8j", 0.1953, 0.1449, 0.695]]}}, "values": {"formation_energy_eV_per_atom": -2.111, "energy_above_hull_meV_per_atom": 60, "cohesive_energy_eV_per_atom": 4.97, "band_gap_eV": 0.38, "gap_is_direct": false, "least_direct_gap_eV": 0.41, "density_g_per_cm3": 4.44, "volume_Å3_per_atom": 14.02, "magnetic_order": "antiferromagnetic", "kind_of_order_is_decided_in_this_method": true, "net_moment_μB_per_formula_unit": 0.0, "formation_energy_with_spin_orbit_eV_per_atom": -2.114, "band_gap_with_spin_orbit_eV": 0.33, "dimensions_of_bonding": 3, "is_polar": false, "nearest_neighbours_Å": {"Os–O": 1.93, "Ca–O": 2.3, "Na–O": 2.34}, "neighbours": {"Na": "6 O (2 at 2.34, 2 at 2.38 and 2 at 2.84 Å) [NaO₆ octahedron, uneven bonds, angles 72 to 104°]", "Ca": "6 O (4 at 2.30 and 2 at 2.38 Å) [CaO₆ octahedron, angles 71 to 103°]", "Os": "6 O (4 at 1.93 and 2 at 1.98 Å) [OsO₆ octahedron]", "O1": "1 Os at 1.98 Å, 2 Ca at 2.30 Å and 2 Na at 2.34 Å", "O2": "1 Os at 1.93 Å, 2 Ca at 2.30 and 2.38 Å and 2 Na at 2.38 and 2.84 Å"}, "shortest_distances_of_other_pairs_Å": {"Na–Na": 2.98, "Ca–Ca": 3.11, "Ca–Os": 3.26, "Na–Os": 3.26, "Na–Ca": 3.4}, "lowest_mixture_of_other_formulas": [{"formula": "Na5OsO6", "space_group": "C2/m", "share_of_atoms": 0.364, "formation_energy_eV_per_atom": -1.619, "structure_is_from": "the Materials Project"}, {"formula": "NaCa3OsO6", "space_group": "R-3c", "share_of_atoms": 0.333, "formation_energy_eV_per_atom": -2.468, "structure_is_by_analogy": true}, {"formula": "Ca3OsO6", "space_group": "P2_1/c", "share_of_atoms": 0.303, "formation_energy_eV_per_atom": -2.506, "structure_is_by_analogy": true}], "energy_above_that_mixture_meV_per_atom": 60}, "notes_on_the_results": {"notes": ["Through its 6 O, Na shares edges with 3 Na, 4 Ca and 2 Os, and corners with 4 Ca and 2 Os. Through its 6 O, Ca shares edges with 4 Na, 3 Ca and 3 Os, and corners with 4 Na. Through its 6 O, Os shares edges with 4 Na and 6 Ca, and corners with 4 Na.", "Spin–orbit coupling changes the gap by at most a third, and on average narrows the direct gaps by under a third of the least one, so the bands are taken not to be inverted by it.", "Without a U, the gap in r²SCAN of a compound with moments on an open d shell can be several times too narrow."]}, "run_times": {"relaxation_and_ground_state": ["The learned potential PET-MAD, first guess at the structure, which DFT may not use (11 atoms): 11 s on 4 vCPUs (AMD EPYC).", "r²SCAN single point, 8 runs (11 atoms): from 9 s (84 k-points, light settings) to 15 s (128 k-points, spin-polarised, light settings) on 4 vCPUs, summing to 1.8 min.", "r²SCAN single point, 8 runs (spin-polarised): from 8 s (22 atoms, 48 k-points, light settings) to 18 s (22 atoms, 64 k-points, light settings) on 16 vCPUs (Intel Xeon), summing to 95 s.", "r²SCAN relaxation (11 atoms, 5×5×5 k-mesh, spin-polarised, 6 steps): 11 s on 16 vCPUs (Intel Xeon).", "r²SCAN single point with band energies, 3 runs (22 atoms, spin-polarised): from 14 s (45 k-points, bands at 13 k-points) to 58 s (147 k-points, bands at 133 k-points) on 16 vCPUs (Intel Xeon), summing to 2.1 min.", "r²SCAN+SOC single point with band energies, 2 runs (22 atoms, 45 k-points): 63 s (bands at 13 k-points) and 76 s (with a search for the band edges over many further k-points) on 16 vCPUs (Intel Xeon).", "Together these used 1.8 vCPU-hours."]}}